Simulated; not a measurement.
{"formula": "RuPS", "space_group": "P2_1/c", "property": "point defect", "of": {"defect": "O on S's site"}, "method": {"name": "r²SCAN supercell at one k-point, searched from several starting structures in PBEsol, corrected for its size, and set against HSE06's band edges", "program": "VASP 6.6.1, with our DFT code for the band edges and the permittivity, and pydefect 0.10.1 for the correction"}, "notes": ["Charges from +2 to −2 were calculated, in a supercell of 72 atoms whose images lie 11.0 Å apart. There, at one mean-value k-point, away from Γ, VASP relaxed 17 defect structures with PBEsol, and then, with r²SCAN, the best at each charge that the defect held. A relaxation stops, often at its first step in the second functional, once it is predicted to gain under 4 meV more in the first or 8 meV in the second, and that gain is counted. One that runs out of steps may have up to 50 meV left. The size correction (after Kumagai and Oba) uses a static permittivity of 22 to 25 by axis.", "O₂ is taken as no richer than at 1000 K and 1 bar, and all else is at 0 K."], "caution": "Some of these results are doubtful; see the notes after them.", "values": {"host_band_gap_eV": 1.24, "stable_charges": [0, -1, -2], "further_charges_may_be_stable": true, "transition_levels": [{"charges": "0/-1", "above_valence_band_eV": 0.92, "below_conduction_band_eV": 0.32}, {"charges": "-1/-2", "above_valence_band_eV": 1.23, "below_conduction_band_eV": 0.0}], "formation_energy_with_fermi_level_at_valence_band_top_eV": {"0": 1.84, "-1": 2.76, "-2": 3.99}, "formation_energy_with_fermi_level_in_mid_gap_eV": 1.84, "growth_for_these_energies": {"favours_the_defect": "most", "chemical_potentials_from_elements_at_0_K_eV": {"O": -2.64, "S": -0.83}, "in_equilibrium_with": ["the phases into which the crystal would decompose, in its place", "solid RuP₂ from the Materials Project", "solid RuS₂ from the Materials Project", "solid P₂O₅ from the Materials Project", "solid RuP from the Materials Project"]}, "unpaired_electrons": {"0": 0, "-1": 1, "-2": 0}}, "structure": {"cell": {"a": 5.747, "b": 5.772, "c": 5.812, "beta": 110.7}, "sites": [["Ru", "4e", 0.226, 0.0023, 0.2073], ["P", "4e", 0.3489, 0.1216, 0.6278], ["S", "4e", 0.1646, 0.6211, 0.309]], "relaxed_in": "r²SCAN", "starting_structure": "a calculated one from the Materials Project"}, "ground_state": {"method": "r²SCAN", "program": "our DFT code", "energy_above_hull_meV_per_atom": 92, "magnetic_order": "none"}, "notes_on_the_results": {"notes": ["Aligned by the mean electrostatic potential, HSE06's valence-band top lies 0.44 eV below r²SCAN's, and its conduction-band bottom 0.10 eV above r²SCAN's, whose gap is 0.69 eV with the supercell's settings. Unless it is said below, a deep level stays put while those edges move, so its depth changes by that edge's shift.", "At a charge of 0, it has 1 P at 1.77 Å and 3 Ru at 2.26 to 2.52 Å, where S had 1 P at 2.23 Å and 3 Ru at 2.33 Å. At a charge of −1, with one unpaired electron and 67% of the atoms' spin on two Ru, it has 1 P at 1.69 Å and 3 Ru at 2.42 to 2.46 Å, where S had 1 P at 2.23 Å and 3 Ru at 2.33 Å, and lies 0.3 Å off the site. At a charge of +2, it has 1 P at 1.68 Å and 2 Ru at 2.26 Å, where S had 1 P at 2.23 Å and 3 Ru at 2.33 Å (of which 1 Ru is now 2.59 Å away). At a charge of −2, it has 1 P at 1.64 Å and 1 Ru at 2.39 Å, where S had 1 P at 2.23 Å and 3 Ru at 2.33 Å (of which 2 Ru are now 2.59 Å away), and lies 0.3 Å off the site.", "These energies put the crystal 12 meV per atom above its competing phases of other formulas, which is within the functional's error, so it is taken as level with them, which narrows the chemical potentials' range or fixes them.", "At a charge of +1 the defect can capture a hole from the valence-band top, which frees 0.79 eV. Its luminescence isn't settled, since its level (+2/+1) turns on whether one of its orbitals moves with a band edge, which is in doubt, so these numbers are only for information. The atoms then move, by 2.4 amu^½ Å in mass-weighted distance, and give 0.26 eV to phonons, so the emission peaks at 0.53 eV. By the forces that set off that motion, the phonons' mean energy is 28 meV, and so the Huang–Rhys factor is 9.3. That makes the band 0.20 eV wide at half its height in the cold, and 0.29 eV at 300 K. The two states' parabolas cross 0.27 eV up, which is the classical barrier to capture without light. Any error in HSE06's gap passes into these energies. This capture is at the level (+2/+1), 0.79 eV above the valence-band top and 0.45 eV below the conduction-band bottom. That isn't among the levels above, since the state at a charge of +1 misses being stable by 0.46 eV where it comes nearest. In that state, with one unpaired electron and 53% of the atoms' spin on two Ru, it has 1 P at 1.72 Å and 2 Ru at 2.27 Å, where S had 1 P at 2.23 Å and 3 Ru at 2.33 Å (of which 1 Ru is now 2.55 Å away).", "That near the conduction-band bottom, and at so high a charge, (−1/−2) may not lie in the gap at all, given the error of the correction for the cell's size.", "The charge +1 misses being stable by 0.46 eV. But its hole is taken to move with the valence-band top from r²SCAN to HSE06, which adds 0.44 eV, while those at +2 aren't, in much the same structure. So it may be stable, and its energy and levels aren't settled. Whether a charge more positive than 0 is stable isn't known, since that turns on an energy that this method can't give.", "These numbers aren't settled, and are only for information. With the Fermi level at the valence-band top, the formation energy came out at 1.19 eV at a charge of +2 and 1.98 eV at +1. Counted from the valence-band top, the runs put the level (+2/0) at 0.33 eV.", "The level (−1/−2) lies inside r²SCAN's own conduction band, and would leave the gap if it moved with that edge to HSE06's. An electron that might trap itself beside it wasn't sought. Only the nearest neighbours are listed, so longer bonds may be left out.", "The remaining notes are on the crystal's structure and ground state.", "The crystal lies 92 meV per atom above another structure of this formula, one from our own calculations in space group P2_1/c too but with its atoms arranged differently.", "At its size, the gap in r²SCAN is typically 20 to 40% too narrow, by our tests, and can be under half the real one."], "on_the_method": {"known_error": "This sort of defect wasn't checked systematically, but donors' levels deeper than 0.1 eV were 0.4 eV from measured ones on average, and anion vacancies' 0.6 eV; formation energies were 0.5 eV off for Schottky and Frenkel pairs, nearly all in halides, and a like calculation of neutral oxygen vacancies was 0.8 eV off."}}, "run_times": {"this_property": ["Our DFT code, r²SCAN single point (12 atoms, 48 k-points): 8 s on 4 vCPUs (AMD EPYC).", "Our DFT code, HSE06 single point with band energies (12 atoms, 90 k-points, bands at 5 k-points): 2.1 min on 16 vCPUs (AMD EPYC).", "Our DFT code, r²SCAN single point with band energies (12 atoms, 96 k-points, bands at 4 k-points): 9 s on 4 vCPUs (AMD EPYC).", "Our DFT code, r²SCAN DFPT Γ-point phonons, permittivity and Born charges with their ground state (12 atoms, 150 k-points, further k-points of its own for the field's response): 54 s on 16 vCPUs (AMD EPYC).", "pydefect, finite-size charge corrections, 20 runs: 2 to 3 s each on 4 vCPUs (Intel Xeon), summing to 44 s.", "Its runs, timed or not, include those on the perfect crystal, and any on an element, but not those behind its hull of competing phases."]}}